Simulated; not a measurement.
{"material": "Ho on AlGaN₂(000-1)", "family": "contacts to nitride semiconductors", "design": {"semiconductor": "AlGaN2", "face": "(000-1)", "contact": "Ho"}, "name": "Ho on AlGaN₂(000-1)", "semiconductor": "AlGaN2", "semiconductor_face": "(000-1)", "contact": "Ho", "contact_structure": "hcp", "contact_space_group": "P6_3/mmc", "spin": "none, so any magnetic order is left out", "terminating_element": null, "segregated_element": null, "method": "Periodic cells of alternating semiconductor and contact, each with two interfaces and its own orientation of the contact, which takes the strain. The learned potential PET-MAD chose each cell's endings and arrangement. Our DFT code then relaxed all but the semiconductor's middle in r²SCAN (PAW, 480 eV). That build's own runs of the bulk crystals set its energies and levels against tables of the crystals' lattices, energies of formation and HSE06 band edges. Those tables and the comparison with measurements were made beforehand, with older builds of our DFT code. A barrier joins r²SCAN's Fermi level to the bulk's HSE06 band edges through the electrostatic potential in that middle, with spin–orbit coupling in the valence edge. It is the named face's, and the interface energy is the mean of that face's and the opposite one's. The interface energy is against the bulk semiconductor and the strained contact, whose strain energy is r²SCAN's, at the chemical potentials given, which are in the middle of any range that is left free, and against the pure element for any added atoms. What any stress in that crystal adds to their difference is taken out. The comparison with measurements doesn't test that strain energy. The interface energy with no reservoir has each cell at the potentials that favour it least, of those that the two crystals allow with the difference between the two mixed elements held as given. A relaxation has settled once its forces are under 0.12 eV/Å and the next step promises under 0.03 eV, or once they are under 0.35 eV/Å and two steps have gained under 0.03 eV.", "check_against_measurements": {"summary": "This method failed its comparison with measurements on such contacts. Against published electron barriers of 13 contacts on GaN and AlN, it was 1.16 eV off (root mean square), though studies of n-type and p-type layers differ by more than that among themselves. Within one study, the difference between two contacts was 1.00 eV off, which is worse than the 0.42 eV of predicting none. AlGaN₂, BN, most compounds and interface energies are unchecked. That comparison came before the search was made to favour stoichiometric faces, and a rerun of most of its cases was still worse than predicting none. The calculated gaps of GaN and AlN are 3.15 and 5.61 eV, against a measured 3.43 (Liu et al., MRS Proceedings) and 6.02 (Physical Review B 82, 075208, 2010). So these values are this method's, and aren't known to be a real contact's.", "properties": {}}, "notes": ["across this face the ordered alloy is a stack of pure planes, and each face is tried with only three of its four endings, so which parent compound's layer the contact meets, and a surplus of up to a plane, needn't be a preference", "on this polar face the barrier is rough, as the potential's slope in the semiconductor's middle is followed in a straight line to the face", "the 4f electrons of Ho are held in the core, as for a trivalent atom", "every interface is clean and at 0 K; the search lets the outer 3 to 4 Å of each crystal mix, which for a reactive metal can take up most or all of the contact, as that may be only 11 Å thick", "the search is short and can miss the lowest arrangement, and the barriers have no image lowering or band bending", "the k-mesh is shifted to leave out the zone's centre, so states at a band's very edge aren't sampled; a negative barrier means that the Fermi level lies in the band, and its size is rough", "VASP supplied the band edges' small steps from the k-mesh to the true extrema, and the spin–orbit shift", "the learned potential was given Y in place of Ho", "the two mixed elements' chemical potentials differ as the energies of formation of AlN and GaN do, or as nearly as the contact allows", "in choosing the cells, any more or less N than a stoichiometric face has was priced at whichever end of the semiconductor's range of chemical potentials favours it least", "AlGaN₂ is an ordered crystal, which stands for the alloy with equal parts", "the search could add or remove outer atoms, so the element that meets the contact needn't be the one that usually ends this face"], "caution": "Some of these results are doubtful; see the notes after them.", "electron_barrier_eV": 1.45, "hole_barrier_eV": 2.73, "hse06_band_gap_eV": 4.18, "interface_energy_J_per_m2": -2.34, "interface_energy_with_no_reservoir_J_per_m2": -1.43, "values_are": "means over the cells", "cells_without_a_result": 0, "barrier_standard_error_eV": 0.27, "barrier_standard_error_is": "from the 0.27 eV by which such a contact's cells usually scatter", "chemical_potentials_against_the_elements_eV": {"Al": -2.6, "Ga": -0.65, "N": -0.65, "Ho": 0.0}, "cells": [{"contact_face": "(0001)", "contact_strains_percent": [0.7, 0.7], "area_angstrom2": 34.3, "formula": "Al16Ga17Ho17N39", "electron_barrier_eV": 1.45, "hole_barrier_eV": 2.73, "interface_energy_J_per_m2": -2.34, "rough_electron_barrier_at_the_opposite_face_eV": 0.48, "depth_of_the_deepest_atom_whose_bonding_differs_from_the_bulks_angstrom": 5.1, "k_mesh": [6, 6, 1], "largest_force_eV_per_angstrom": 0.102, "relaxation_settled": true, "thickest_mixed_layer_angstrom": 4.6, "contact_atoms": 17, "contact_atoms_over_3.6_angstrom_from_the_semiconductors": 3, "structure_from_the_learned_potential": {"lattice_angstrom": [[6.291, 0.0, 0.0], [3.145, 5.448, 0.0], [0.16, 2.319, 38.469]], "species": ["Ga", "Ho", "Ho", "Ho", "N", "N", "N", "Ho", "N", "Ho", "Ho", "N", "Ga", "N", "N", "N", "Ga", "N", "Ga", "Ga", "Al", "Al", "Al", "Al", "N", "N", "N", "N", "Ga", "Ga", "Ga", "Ga", "N", "N", "N", "N", "Al", "Al", "Al", "Al", "N", "N", "N", "N", "Ga", "Ga", "Ga", "Ga", "N", "N", "N", "N", "Al", "Al", "Al", "Al", "N", "N", "N", "N", "Ga", "Ga", "Ga", "Ga", "N", "N", "N", "N", "Al", "Al", "Al", "Al", "N", "N", "N", "N", "Ho", "Ho", "N", "N", "Ho", "Ho", "Ho", "Ho", "Ho", "Ho", "Ho", "Ho", "Ho"], "cartesian_positions_angstrom": [[4.194, 1.967, -15.206], [5.707, 4.286, -14.385], [8.847, 5.182, -14.13], [2.044, 1.897, -13.288], [7.388, 3.876, -13.018], [4.44, 5.113, -12.618], [6.545, 0.592, -12.12], [5.277, 2.474, -11.621], [3.049, 2.134, -11.237], [8.351, 4.16, -10.88], [1.956, 0.334, -10.413], [6.257, 3.818, -10.054], [6.271, 3.614, -8.142], [3.145, 5.342, -9.044], [3.11, -0.015, -7.366], [7.829, 2.72, -7.353], [4.89, 0.769, -7.742], [4.736, 2.692, -7.362], [3.157, 3.774, -7.72], [1.267, 0.755, -7.482], [-0.004, -0.0, -5.332], [7.848, 2.744, -5.394], [6.296, 5.43, -5.401], [4.736, 2.72, -5.409], [4.704, 0.908, -4.835], [6.287, 3.632, -4.83], [1.59, 0.92, -4.837], [3.149, 3.614, -4.848], [4.718, 0.908, -2.846], [6.291, 3.632, -2.846], [1.573, 0.908, -2.846], [3.145, 3.632, -2.846], [0.0, 0.0, -2.178], [7.864, 2.724, -2.178], [6.291, 5.448, -2.178], [4.718, 2.724, -2.178], [0.0, 0.0, -0.286], [7.864, 2.724, -0.286], [6.291, 5.448, -0.286], [4.718, 2.724, -0.286], [4.718, 0.908, 0.286], [6.291, 3.632, 0.286], [1.573, 0.908, 0.286], [3.145, 3.632, 0.286], [4.718, 0.908, 2.252], [6.291, 3.632, 2.252], [1.573, 0.908, 2.252], [3.145, 3.632, 2.252], [0.0, 0.0, 2.919], [7.864, 2.724, 2.919], [6.291, 5.448, 2.919], [4.718, 2.724, 2.919], [-0.0, 0.002, 4.81], [7.864, 2.725, 4.808], [6.293, 5.448, 4.801], [4.721, 2.723, 4.802], [4.712, 0.91, 5.404], [6.287, 3.636, 5.403], [1.578, 0.906, 5.385], [3.15, 3.629, 5.384], [1.587, 0.902, 7.323], [3.159, 3.626, 7.322], [6.28, 3.643, 7.354], [4.702, 0.915, 7.358], [0.002, 0.001, 7.963], [7.865, 2.726, 7.978], [4.72, 2.728, 8.078], [6.285, 5.448, 8.089], [3.18, 5.437, 9.796], [1.615, 2.701, 9.814], [4.675, 2.748, 9.968], [3.101, 0.034, 9.992], [3.105, 3.67, 10.505], [1.508, 0.94, 10.522], [4.77, 0.876, 10.611], [6.349, 3.603, 10.672], [6.397, 1.768, 12.223], [8.045, 4.448, 12.225], [7.769, 2.665, 13.86], [5.067, 0.585, 13.92], [3.616, 2.232, 14.723], [0.569, 0.777, 15.305], [7.053, 4.302, 15.297], [4.838, 4.216, 18.0], [4.805, 0.647, 18.242], [1.729, 2.518, 18.219], [0.709, 0.632, 20.955], [3.853, 2.5, 20.943], [6.961, 4.239, 21.283]]}, "structure_relaxed_in_r2scan": {"lattice_angstrom": [[6.291, 0.0, 0.0], [3.145, 5.448, 0.0], [0.115, 2.182, 38.061]], "species": ["Ga", "Ho", "Ho", "Ho", "N", "N", "N", "Ho", "N", "Ho", "Ho", "N", "Ga", "N", "N", "N", "Ga", "N", "Ga", "Ga", "Al", "Al", "Al", "Al", "N", "N", "N", "N", "Ga", "Ga", "Ga", "Ga", "N", "N", "N", "N", "Al", "Al", "Al", "Al", "N", "N", "N", "N", "Ga", "Ga", "Ga", "Ga", "N", "N", "N", "N", "Al", "Al", "Al", "Al", "N", "N", "N", "N", "Ga", "Ga", "Ga", "Ga", "N", "N", "N", "N", "Al", "Al", "Al", "Al", "N", "N", "N", "N", "Ho", "Ho", "N", "N", "Ho", "Ho", "Ho", "Ho", "Ho", "Ho", "Ho", "Ho", "Ho"], "cartesian_positions_angstrom": [[4.21, 1.96, -15.055], [5.704, 4.273, -14.335], [8.839, 5.12, -14.065], [1.985, 1.819, -13.234], [7.372, 3.804, -12.987], [4.379, 5.06, -12.529], [6.481, 0.595, -12.086], [5.212, 2.445, -11.637], [3.009, 2.085, -11.183], [8.296, 4.115, -10.911], [1.89, 0.265, -10.416], [6.219, 3.772, -10.052], [6.267, 3.604, -8.149], [3.106, 5.218, -9.106], [3.123, -0.025, -7.36], [7.837, 2.711, -7.35], [4.9, 0.72, -7.758], [4.729, 2.671, -7.355], [3.154, 3.685, -7.831], [1.273, 0.73, -7.491], [-0.002, 0.003, -5.363], [7.857, 2.749, -5.414], [6.301, 5.433, -5.42], [4.73, 2.724, -5.429], [4.709, 0.916, -4.807], [6.288, 3.632, -4.822], [1.596, 0.928, -4.802], [3.152, 3.624, -4.82], [4.718, 0.908, -2.846], [6.291, 3.632, -2.846], [1.573, 0.908, -2.846], [3.145, 3.632, -2.846], [0.0, 0.0, -2.178], [7.864, 2.724, -2.178], [6.291, 5.448, -2.178], [4.718, 2.724, -2.178], [0.0, 0.0, -0.286], [7.864, 2.724, -0.286], [6.291, 5.448, -0.286], [4.718, 2.724, -0.286], [4.718, 0.908, 0.286], [6.291, 3.632, 0.286], [1.573, 0.908, 0.286], [3.145, 3.632, 0.286], [4.718, 0.908, 2.252], [6.291, 3.632, 2.252], [1.573, 0.908, 2.252], [3.145, 3.632, 2.252], [0.0, 0.0, 2.919], [7.864, 2.724, 2.919], [6.291, 5.448, 2.919], [4.718, 2.724, 2.919], [0.002, 0.009, 4.824], [7.867, 2.732, 4.821], [6.296, 5.455, 4.814], [4.723, 2.73, 4.814], [4.716, 0.92, 5.397], [6.291, 3.643, 5.395], [1.583, 0.914, 5.378], [3.155, 3.637, 5.378], [1.598, 0.918, 7.341], [3.172, 3.64, 7.341], [6.288, 3.657, 7.37], [4.711, 0.934, 7.376], [0.011, 0.018, 7.94], [7.875, 2.743, 7.958], [4.732, 2.745, 8.068], [6.298, 5.462, 8.07], [3.188, 5.465, 9.802], [1.625, 2.73, 9.827], [4.7, 2.769, 10.007], [3.119, 0.05, 10.011], [3.119, 3.698, 10.473], [1.528, 0.961, 10.475], [4.788, 0.905, 10.568], [6.374, 3.624, 10.637], [6.488, 1.763, 12.281], [8.065, 4.495, 12.244], [7.811, 2.815, 13.742], [5.157, 0.659, 13.85], [3.565, 2.165, 14.61], [0.501, 0.69, 15.386], [6.998, 4.247, 15.268], [4.728, 4.001, 17.86], [4.654, 0.502, 18.127], [1.638, 2.444, 18.073], [0.659, 0.524, 20.695], [3.741, 2.372, 20.729], [6.941, 4.114, 21.127]]}}], "notes_on_the_results": {"notes": ["in cell 1 one or more of the contact's atoms have at least four N neighbours, as in their nitride, which the mixed layer's thickness can miss; the barrier is that of this reacted interface", "in cell 1 the two interfaces together hold much more N than the semiconductor's formula gives, as the search could add and remove atoms; a real contact with less N to draw on could have another barrier", "a thin film of so reactive a metal may not keep the strain whose energy is taken out of the interface energy, and that strain energy is worth under 0.01 J/m², or under 1% of the interface energy", "in its cell the two crystals have mixed, so the interface isn't abrupt: the barrier there is that of the mixed layer found, and not of the contact's own crystal and face, and the interface energy includes the heat of that reaction, as far as this thin cell and short search let it go", "the search could add or remove atoms at the chemical potentials given, as if from a reservoir, and the interface energy includes what that gained; had the two crystals been their only source, with pure elements left over or the alloy's proportions shifted, the same cells would give −1.43 J/m², or less if those elements reacted in turn", "the bulk lattices, and any relaxation that isn't's, with its printed forces, are from older builds, which hold a lanthanide's 4f shell in the core by other PAW files: pslibrary's, with an added f projector"]}, "run_times": ["structure search with the learned potential PET-MAD (89 atoms): 450 s on 16 vCPUs (AMD EPYC).", "r²SCAN relaxation in our DFT code (89 atoms): 181 s on 16 vCPUs (AMD EPYC).", "r²SCAN single point of a contact's cell in our DFT code (89 atoms): 69 s on 16 vCPUs (AMD EPYC).", "r²SCAN single point of the bulk semiconductor in our DFT code (4 atoms): 4 s on 16 vCPUs (AMD EPYC).", "r²SCAN single points of the bulk references in our DFT code, 2 runs (2 to 4 atoms): 5 to 9 s each on 8 vCPUs (AMD EPYC, Intel Xeon).", "r²SCAN single points of the bulk references in our DFT code, 3 runs (1 to 4 atoms): 4 to 7 s each on 16 vCPUs (AMD EPYC).", "r²SCAN relaxation of the bulk contact, strained and unstrained, in our DFT code (2 atoms): 13 s on 4 vCPUs (AMD EPYC)."]}